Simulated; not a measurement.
{"formula": "ScPTe", "space_group": "Pmm2", "property": "band gap", "method": {"name": "HSE06, without phonons or spin–orbit coupling, but for the values that name the coupling", "program": "dft", "known_error": "In our tests HSE06 closed several narrow gaps, of up to 0.3 eV, and an optical one of 0.75 eV. A zero can also be false where the real crystal has a lower symmetry."}, "notes": ["The calculation keeps the crystal's symmetry, so it could miss a gap that needs orbitals or charges to order, or atoms to pair."], "values": {"band_gap_eV": 0.0, "band_gap_with_spin_orbit_eV": 0.0}, "structure": {"cell": {"a": 3.585, "b": 11.15, "c": 3.725}, "sites": [["Sc", "2g", 0, 0.1915, 0], ["P", "1a", 0, 0, 0.5127], ["P", "1c", 0.5, 0, 0.9091], ["Te", "2h", 0.5, 0.314, 0.5021]], "relaxed_in": "r²SCAN+rVV10", "starting_structure": "a calculated one from the Alexandria database"}, "ground_state": {"method": "r²SCAN+rVV10", "program": "dft", "energy_above_hull_meV_per_atom": 118, "band_gap_eV": 0.0, "band_gap_with_spin_orbit_eV": 0.0, "magnetic_order": "none"}, "notes_on_the_results": {"notes": ["The valence and conduction bands overlap, by at least 0.53 eV.", "When HSE06 is made self-consistent with spin–orbit coupling, any gap is still under 0.05 eV."]}, "run_times": {"this_property": ["HSE06 single point with band energies (6 atoms, 96 k-points, bands at 5 k-points): 29 s on 16 vCPUs (Intel Xeon).", "HSE06+SOC single point with band energies (6 atoms, 96 k-points, bands at 1 k-point): 2.3 min on 16 vCPUs (Intel Xeon).", "Together these used 45 vCPU-minutes."]}}